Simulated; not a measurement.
{"formula": "FePd3", "space_group": "I4/mmm", "property": "electric field gradients and quadrupole couplings", "method": {"name": "r²SCAN", "program": "our DFT code", "known_error": "In our tests on 74 crystals, none a known magnet or with a U, 83 quadrupole couplings lay typically 10% from the measured ones, but small ones can be far off, and in four salts with nearly degenerate d orbitals Fe's Mössbauer splittings were mostly 1.6 to 3 times too large."}, "notes": ["The gradients are for atoms at rest. Vzz is the tensor's principal value of largest size. A coupling is the size of eQVzz/h, for the isotope's tabulated quadrupole moment Q (Stone, IAEA, INDC(NDS)-0833, 2021). A site's number counts its element's sites in the structure's order.", "The gradients are those of the magnetic state, whose order, uneven filling of the orbitals or slight distortion can give a site a gradient or an asymmetry that the structure's symmetry forbids. Where it makes a site's atoms differ, the largest is given. An NQR line leaves out the hyperfine field of that order, which would split it.", "The remaining notes are on the crystal's structure and ground state.", "r²SCAN puts the magnetic metals Cr, Fe and Co too low in energy beside many of their compounds, so one that has been made can seem unstable, most of all where that element is among its competing phases.", "r²SCAN can give a metal moments that are too large, or that the real one lacks, and can choose the wrong order."], "caution": "Some of these results are doubtful; see the notes after them.", "values": {"sites": {"Fe": {"Vzz_1e21_V_per_m2": -3.29, "asymmetry": 0.0}, "Pd1": {"Vzz_1e21_V_per_m2": -5.95, "asymmetry": 0.0, "Vzz_axis": "along c", "isotope": "105Pd", "quadrupole_coupling_size_MHz": 94.9, "highest_NQR_line_MHz": 28.5}, "Pd2": {"Vzz_1e21_V_per_m2": 1.91, "asymmetry": 0.0, "Vzz_axis": "along c", "isotope": "105Pd", "quadrupole_coupling_size_MHz": 30.5, "highest_NQR_line_MHz": 9.15}}}, "structure": {"cell": {"a": 3.883, "c": 7.633}, "sites": [["Fe", "2a", 0, 0, 0], ["Pd", "2b", 0, 0, 0.5], ["Pd", "4d", 0, 0.5, 0.25]], "relaxed_in": "r²SCAN", "starting_structure": "a calculated one from the Open Quantum Materials Database"}, "ground_state": {"method": "r²SCAN", "program": "our DFT code", "energy_above_hull_meV_per_atom": 6, "magnetic_order": "ferromagnetic"}, "notes_on_the_results": {"notes": ["By Löwdin's projections, Pd1's d orbitals hold 9.39 electrons, and dxy + dx²−y² − (dxz + dyz)/2 − dz² is −0.03, with z along the axis of Vzz; Pd2's d orbitals hold 9.36 electrons, and dxy + dx²−y² − (dxz + dyz)/2 − dz² is 0.00, with z along the axis of Vzz. These counts move charge from anions to cations, so they compare only between sites with like neighbours, and to about 0.03 electron. A positive imbalance makes Vzz more positive, but uneven p orbitals, which aren't counted, often outweigh it.", "The gradient at Pd1 and Pd2 is what is left of large parts that cancel. In our repeats of gradients over 0.3 × 10²¹ V/m² that passed our other checks, our DFT code's and VASP's sizes differed by over a quarter at 3 of 36 sites of Pd and 12 of 55 of Pt.", "At Fe, a coarser mesh of k-points may change the gradient by up to a quarter, or by 0.04 × 10²¹ V/m² where it is small.", "The remaining notes are on the crystal's structure and ground state.", "The crystal's relaxation began in space group Fm-3m with 4 atoms in the primitive cell, and didn't keep that symmetry.", "Another structure of this formula, one built by analogy with a form of MnPd₃, in space group I4/mmm too but with its atoms arranged differently, lies 6 meV per atom below the crystal."]}, "run_times": {"this_property": ["Our DFT code, r²SCAN single point with electric field gradients, 2 runs (8 atoms, spin-polarised): 59 s (3,388 k-points) and 72 s (1,536 k-points) on 16 vCPUs.", "Our DFT code, r²SCAN single point (8 atoms, 810 k-points, spin-polarised): 3.2 min on 4 vCPUs (Intel Xeon).", "Together these used 48 vCPU-minutes."]}}